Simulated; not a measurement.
{"material": "amorphous Zr₀.₈Ba₀.₂O₁.₈ on GaN", "family": "amorphous insulators on GaN and silicon carbide", "design": {"channel": "GaN", "host": "Zr", "guest": "Ba", "share": 0.2, "nitrogen": 0}, "what": "one cell of amorphous Zr₀.₈Ba₀.₂O₁.₈", "formula": "Ba7Zr28O63", "method": "Quenched from the melt with the learned potential PET-MAD, which also gave the vibrations, and relaxed with its cell in r²SCAN (our DFT code). The gap with vibrations is from one snapshot, so its difference from the gap at rest is noisy. A gap is at Γ. It passes over one filled level for every 20 anions, and up to as many empty ones that are spread over fewer than ten atoms. The optical permittivity is from r²SCAN in VASP.", "check_against_measurements": {"summary": "Barriers for holes were compared with 18 photoemission values from three groups, mostly of simple oxides on GaN. A change of insulator within one group's values was 0.63 eV off, against 1.03 eV for predicting no change, but among the metal oxides alone it was hardly better than predicting no change. Barriers for electrons failed the same check (1.6 eV off, no better than no change), and oxynitrides, the interface's own dipole and the other properties are unchecked.", "properties": {"barrier for holes": {"bar": "missed, with an error in a change of 0.63 eV, where 0.5 was allowed and predicting no change gives 1.03", "least_change_taken_as_resolved": "0.65 eV"}}, "failed": {"barrier for electrons": "an error in a change of 1.63 eV, against a bar of 0.50 and 1.60 for predicting no change"}}, "known_limit": "Against 12 measured cases on GaN and SiC, ten of this method's conduction edges were within about 0.8 eV, as often high as low. MgO's was about 3 eV too low, and that of an oxide of Al and Ti 1.5 eV too high. So a change in the barrier for electrons between insulators was no better than predicting none.", "caveats": ["By our own rule, a cell is partly crystallised if its cations' strongest Bragg peak is over half a perfect crystal's. Glassy ones have 0.15 to 0.4 of it, and some lie between.", "The hybrid's gaps of these glasses can miss those of real films by about 2 eV either way. Silica's is 9.9 eV against a measured 8.9 (Afanas'ev and Stesmans, 2000), and MgO's barriers on GaN are 2.3 eV for holes and 0.1 for electrons, against a measured 1.2 and 2.8 (Supardan and colleagues, 2019)."], "quench_ps": 14.1, "partly_crystallised": false, "density_g_cm3": 4.961, "optical_permittivity_zz": 3.916, "gap_ev": {"r2scan": 4.358, "hse06": 5.408, "dielectric_dependent_pbe0": 6.211, "dielectric_dependent_pbe0_with_vibrations": 6.04}, "cations": {"Ba": {"anions_around": 6.0, "median_bond_angstrom": 2.751}, "Zr": {"anions_around": 6.107, "median_bond_angstrom": 2.118}}, "largest_force_left_ev_angstrom": 0.017, "structure_from_learned_potential": {"lattice_angstrom": [[11.463, 0.0, 0.0], [0.0, 11.463, 0.0], [0.0, 0.0, 11.463]], "sites_fractional": [["Ba", 0.6359, 0.1759, 0.5189], ["Zr", 0.5718, 0.0872, 0.1923], ["Ba", 0.025, 0.5445, 0.0508], ["Zr", 0.1948, 0.3904, 0.8186], ["Zr", 0.8936, 0.9263, 0.4467], ["O", 0.3724, 0.7333, 0.6715], ["O", 0.3459, 0.5835, 0.4762], ["Zr", 0.3639, 0.8989, 0.2169], ["O", 0.8667, 0.7569, 0.4963], ["O", 0.1148, 0.5847, 0.4083], ["O", 0.0865, 0.7121, 0.2192], ["O", 0.5309, 0.8666, 0.6332], ["O", 0.9854, 0.042, 0.3417], ["Zr", 0.0671, 0.1072, 0.6865], ["O", 0.5946, 0.7488, 0.4199], ["O", 0.3284, 0.3647, 0.9167], ["O", 0.2144, 0.5238, 0.1436], ["O", 0.2039, 0.2256, 0.7285], ["Zr", 0.2469, 0.5996, 0.2896], ["O", 0.5492, 0.5293, 0.801], ["Zr", 0.8985, 0.1237, 0.2115], ["O", 0.4712, 0.7896, 0.1088], ["Ba", 0.6796, 0.7992, 0.2186], ["O", 0.2093, 0.364, 0.4575], ["Zr", 0.5217, 0.3936, 0.3268], ["O", 0.8194, 0.969, 0.8108], ["Zr", 0.6927, 0.9136, 0.698], ["Zr", 0.1931, 0.9645, 0.9445], ["O", 0.5025, 0.962, 0.298], ["O", 0.4085, 0.7258, 0.8887], ["O", 0.32, 0.4249, 0.6656], ["O", 0.8269, 0.2898, 0.2211], ["O", 0.1707, 0.1337, 0.5135], ["O", 0.7005, 0.2552, 0.8813], ["O", 0.2155, 0.8815, 0.0967], ["Zr", 0.9163, 0.3824, 0.6], ["Zr", 0.2441, 0.708, 0.7961], ["O", 0.4282, 0.0196, 0.0876], ["O", 0.7371, 0.0556, 0.2542], ["O", 0.0568, 0.0581, 0.8574], ["Zr", 0.7299, 0.3189, 0.0739], ["O", 0.3964, 0.4832, 0.261], ["O", 0.8297, 0.3093, 0.4625], ["O", 0.5475, 0.6207, 0.59], ["Zr", 0.1907, 0.5229, 0.5529], ["Zr", 0.4327, 0.7417, 0.4881], ["Zr", 0.5349, 0.7016, 0.755], ["Zr", 0.6914, 0.417, 0.8145], ["O", 0.7207, 0.7348, 0.6745], ["O", 0.4438, 0.3306, 0.4891], ["Zr", 0.9568, 0.6653, 0.3511], ["O", 0.9407, 0.5119, 0.2536], ["O", 0.1288, 0.8142, 0.8683], ["O", 0.5989, 0.0437, 0.7889], ["O", 0.1998, 0.5615, 0.8745], ["O", 0.2091, 0.9635, 0.6709], ["Zr", 0.4926, 0.4526, 0.6068], ["Zr", 0.3851, 0.9648, 0.6708], ["O", 0.0584, 0.3421, 0.921], ["O", 0.6559, 0.4245, 0.2147], ["O", 0.746, 0.4629, 0.9783], ["O", 0.8192, 0.4661, 0.7151], ["O", 0.5882, 0.2207, 0.0718], ["O", 0.2205, 0.9815, 0.3037], ["Ba", 0.2269, 0.2366, 0.261], ["Zr", 0.1744, 0.9562, 0.4849], ["Zr", 0.289, 0.2561, 0.5713], ["O", 0.8971, 0.833, 0.2794], ["O", 0.0703, 0.8352, 0.4142], ["O", 0.1484, 0.6663, 0.654], ["O", 0.941, 0.2189, 0.6686], ["O", 0.0006, 0.0057, 0.1064], ["O", 0.3416, 0.8977, 0.5023], ["O", 0.6322, 0.4692, 0.4514], ["O", 0.6453, 0.9803, 0.0341], ["O", 0.209, 0.1299, 0.011], ["O", 0.5142, 0.2192, 0.2975], ["Zr", 0.73, 0.0762, 0.9117], ["Ba", 0.4343, 0.1854, 0.9002], ["Ba", 0.9567, 0.7676, 0.714], ["Zr", 0.4937, 0.8839, 0.9683], ["O", 0.4114, 0.1253, 0.6197], ["O", 0.5963, 0.3385, 0.6784], ["O", 0.8836, 0.5291, 0.4877], ["O", 0.6172, 0.8172, 0.8598], ["O", 0.0782, 0.4326, 0.6597], ["O", 0.7546, 0.9796, 0.5452], ["Zr", 0.7136, 0.6456, 0.502], ["Ba", 0.4074, 0.5392, 0.0264], ["O", 0.7704, 0.6274, 0.3304], ["Zr", 0.806, 0.4357, 0.3354], ["O", 0.0027, 0.9705, 0.5825], ["Zr", 0.0723, 0.8927, 0.2258], ["Zr", 0.043, 0.1859, 0.9948], ["O", 0.345, 0.747, 0.3139], ["O", 0.3559, 0.9581, 0.8604], ["O", 0.8494, 0.1677, 0.0275], ["O", 0.0404, 0.2329, 0.1618]]}, "structure_after_r2scan": {"lattice_angstrom": [[11.354, -0.06, 0.147], [-0.06, 11.479, -0.187], [0.147, -0.187, 11.623]], "sites_fractional": [["Ba", 0.6292, 0.1719, 0.5283], ["Zr", 0.5703, 0.0848, 0.1874], ["Ba", 0.0407, 0.555, 0.057], ["Zr", 0.2022, 0.4002, 0.8159], ["Zr", 0.8962, 0.927, 0.4386], ["O", 0.3707, 0.7476, 0.6767], ["O", 0.3475, 0.585, 0.4773], ["Zr", 0.3689, 0.89, 0.2197], ["O", 0.8666, 0.7605, 0.4933], ["O", 0.1188, 0.5854, 0.4122], ["O", 0.0893, 0.7073, 0.2241], ["O", 0.5308, 0.8726, 0.6237], ["O", 0.9811, 0.0405, 0.3234], ["Zr", 0.061, 0.1084, 0.6905], ["O", 0.5987, 0.7449, 0.4186], ["O", 0.3384, 0.3686, 0.9034], ["O", 0.2321, 0.5367, 0.1395], ["O", 0.1943, 0.2323, 0.726], ["Zr", 0.2597, 0.59, 0.2949], ["O", 0.5498, 0.5376, 0.7917], ["Zr", 0.8951, 0.1183, 0.1943], ["O", 0.4798, 0.7878, 0.1043], ["Ba", 0.6808, 0.7889, 0.2216], ["O", 0.2101, 0.3616, 0.4637], ["Zr", 0.5221, 0.3819, 0.3343], ["O", 0.8264, 0.9587, 0.7956], ["Zr", 0.6953, 0.9188, 0.682], ["Zr", 0.1654, 0.9639, 0.9677], ["O", 0.5091, 0.9572, 0.2933], ["O", 0.4099, 0.7238, 0.8901], ["O", 0.3199, 0.4313, 0.6649], ["O", 0.8163, 0.277, 0.2214], ["O", 0.177, 0.1328, 0.5068], ["O", 0.6977, 0.259, 0.8945], ["O", 0.223, 0.8702, 0.0993], ["Zr", 0.9137, 0.3837, 0.6072], ["Zr", 0.2433, 0.7155, 0.8035], ["O", 0.4223, 0.0164, 0.0963], ["O", 0.7377, 0.0364, 0.2198], ["O", 0.0471, 0.0675, 0.8574], ["Zr", 0.7163, 0.3218, 0.079], ["O", 0.3895, 0.4585, 0.2698], ["O", 0.8365, 0.3082, 0.4654], ["O", 0.5433, 0.625, 0.5883], ["Zr", 0.1915, 0.5235, 0.5539], ["Zr", 0.4366, 0.7432, 0.4897], ["Zr", 0.5341, 0.7099, 0.7502], ["Zr", 0.6825, 0.418, 0.8222], ["O", 0.7192, 0.7356, 0.6715], ["O", 0.4461, 0.3258, 0.4976], ["Zr", 0.9608, 0.662, 0.3542], ["O", 0.9505, 0.5003, 0.2614], ["O", 0.1183, 0.8178, 0.8718], ["O", 0.6249, 0.0654, 0.7597], ["O", 0.2025, 0.5683, 0.8789], ["O", 0.1991, 0.9644, 0.6677], ["Zr", 0.4988, 0.4538, 0.6118], ["Zr", 0.3764, 0.9605, 0.675], ["O", 0.0646, 0.3581, 0.925], ["O", 0.6593, 0.4258, 0.2288], ["O", 0.6993, 0.4694, 0.9919], ["O", 0.8215, 0.4636, 0.7347], ["O", 0.5676, 0.2381, 0.0898], ["O", 0.2239, 0.9751, 0.3052], ["Ba", 0.2087, 0.2194, 0.2797], ["Zr", 0.1759, 0.9558, 0.4858], ["Zr", 0.2897, 0.256, 0.5746], ["O", 0.9, 0.8259, 0.2754], ["O", 0.0698, 0.8362, 0.4112], ["O", 0.1528, 0.6648, 0.6633], ["O", 0.9354, 0.2218, 0.6756], ["O", 0.0215, 0.9884, 0.0909], ["O", 0.3411, 0.8954, 0.5027], ["O", 0.6312, 0.4636, 0.4609], ["O", 0.6296, 0.0079, 0.0063], ["O", 0.2103, 0.134, 0.0017], ["O", 0.5297, 0.2073, 0.313], ["Zr", 0.7412, 0.0798, 0.8932], ["Ba", 0.4342, 0.1804, 0.9059], ["Ba", 0.9567, 0.7696, 0.7079], ["Zr", 0.4824, 0.8854, 0.967], ["O", 0.4041, 0.1229, 0.6313], ["O", 0.5942, 0.3376, 0.687], ["O", 0.877, 0.5305, 0.4992], ["O", 0.6061, 0.8405, 0.8458], ["O", 0.0754, 0.4357, 0.6602], ["O", 0.7532, 0.9812, 0.5291], ["Zr", 0.7153, 0.6437, 0.5026], ["Ba", 0.4244, 0.5403, 0.0231], ["O", 0.777, 0.6193, 0.3331], ["Zr", 0.8107, 0.4287, 0.3411], ["O", 0.9998, 0.9796, 0.5732], ["Zr", 0.0771, 0.8843, 0.2268], ["Zr", 0.0473, 0.202, 0.9866], ["O", 0.3567, 0.7388, 0.3139], ["O", 0.3488, 0.9532, 0.8608], ["O", 0.8573, 0.1649, 0.0173], ["O", 0.0384, 0.2294, 0.1554]]}, "run_times": ["r²SCAN and HSE06 on the channel's crystal in our DFT code (4 atoms): 11 s on 16 vCPUs (Intel Xeon).", "melt, quench and vibrations of the glass with PET-MAD, 6 runs (98 atoms): 1,676 to 2,927 s each on 4 vCPUs (AMD EPYC).", "r²SCAN relaxation of the glass in our DFT code, 6 runs (98 atoms): 143 to 767 s each on 16 vCPUs (AMD EPYC, Intel Xeon).", "levels of the glass in our DFT code, once with HSE06 and twice with dielectric-dependent PBE0, 6 runs (98 atoms): 213 to 556 s each on 16 vCPUs (AMD EPYC, Intel Xeon).", "melt and quench of the insulator on the channel with PET-MAD, 10 runs (275 atoms): 570 to 2,862 s each on 16 vCPUs (AMD EPYC, Intel Xeon).", "r²SCAN relaxation of the stack in our DFT code, 10 runs (365 atoms): 287 to 977 s each on 16 vCPUs (AMD EPYC, Intel Xeon)."]}